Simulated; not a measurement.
{"formula": "La2Zn5Ga3", "space_group": "Ibam", "property": "plasma frequency and Fermi velocity", "method": {"name": "r²SCAN", "program": "The DFT code and BoltzTraP2 26.3.1", "known_error": "In our tests on 28 metals, its plasma frequencies missed the measured ones by 13% in the median and were mostly too high, most of all in the magnets Fe and FeSn, at 1.7 and 2.6 times the measured."}, "notes": ["BoltzTraP2 interpolated the bands from 14775 irreducible k-points. The sums over the Fermi surface are at 300 K, without spin–orbit coupling. The plasma frequency is Drude's, unscreened. All electrons are taken to have one mean free path λ, which isn't calculated. Correlations that make electrons heavier are left out."], "values": {"plasma_frequency_eV": 4.26, "rms_fermi_velocity_1e5_m_per_s": 6.66, "resistivity_times_mean_free_path_1e-16_ohm_m2": 19.5, "lowest_plasma_frequency_eV": 4.14, "highest_plasma_frequency_eV": 4.42, "resistivity_times_mean_free_path_along_best_axis_1e-16_ohm_m2": 18.8, "resistivity_times_mean_free_path_along_worst_axis_1e-16_ohm_m2": 20.1}, "structure": {"cell": {"a": 10.517, "b": 12.163, "c": 6.074}, "sites": [["La", "8j", 0.2474, 0.3759, 0], ["Zn", "4a", 0, 0, 0.25], ["Zn", "8g", 0, 0.2459, 0.25], ["Zn", "8j", 0.128, 0.6272, 0], ["Ga", "4b", 0.5, 0, 0.25], ["Ga", "8j", 0.1357, 0.1255, 0]], "relaxed_in": "r²SCAN", "starting_structure": "a calculated one from the Alexandria database"}, "ground_state": {"method": "r²SCAN", "program": "dft", "energy_above_hull_meV_per_atom": 0, "magnetic_order": "none"}, "notes_on_the_results": {"notes": ["The plasma frequency is 4.42 eV along b, 4.21 along a and 4.14 along c, with a root mean square of 4.26. On their own k-mesh, these sums have 0.30 states per eV and atom at the Fermi level.", "The resistivity times λ is 18.8 × 10⁻¹⁶ Ω m² along b, 19.5 along a and 20.1 along c, with a harmonic mean of 19.5."]}, "run_times": {"this_property": ["r²SCAN single point with band energies, 23 runs (20 atoms, 144 k-points): from 20 s (bands at 51 k-points) to 4.1 min (bands at 1,642 k-points) on 16 vCPUs (AMD EPYC), summing to 54 min.", "BoltzTraP2, band interpolation and Boltzmann transport, 5 runs (20 atoms, 8 bands): from 4 s (51 irreducible k-points) to 27 s (1,718 irreducible k-points) on 4 vCPUs (AMD EPYC), summing to 52 s.", "BoltzTraP2, band interpolation and Boltzmann transport, 2 runs (20 atoms, 8 bands): 80 s (5,067 irreducible k-points) and 18 min (14,775 irreducible k-points) on 32 vCPUs.", "Together these used 25 vCPU-hours."]}}